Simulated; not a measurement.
{"formula": "KP", "space_group": "P2_12_12_1", "property": "large polarons", "method": {"name": "r²SCAN+rVV10, by Fröhlich's model and Feynman's solution of it, from the band masses, the Born charges and the vibrations at Γ, with the response to a field in r²SCAN", "program": "dft", "known_error": "In our tests on six simple semiconductors and halides, the electrons' coupling lay within 20% of the value that follows from measurements in five (listed by Devreese, arXiv:cond-mat/0004497) and was half of it in CuCl (whose measured phonon we took from memory), and holes, edges of d or f bands and compounds of Pb, Bi or Po weren't tested."}, "notes": ["Masses are in electron masses, at the polar phonons' energy from each band edge, and α is the Fröhlich coupling. The model leaves out short-range forces, which can trap a carrier whatever its α.", "The remaining notes are on the crystal's structure and ground state.", "The gap in r²SCAN+rVV10 is typically 20 to 30% too narrow, by our tests."], "caution": "Some of these results are doubtful; see the notes after them.", "values": {"electron_frohlich_coupling": 1.81, "electron_polaron_binding_meV": 36, "electron_polaron_mass_m_e": 0.91, "hole_frohlich_coupling": 2.58, "hole_polaron_binding_meV": 52, "hole_polaron_mass_m_e": 2.2, "mean_longitudinal_polar_phonon_meV": 19}, "structure": {"cell": {"a": 6.002, "b": 6.465, "c": 11.217}, "sites": [["K", "4a", 0.0995, 0.1185, 0.4146], ["K", "4a", 0.1697, 0.3409, 0.7782], ["P", "4a", 0.0932, 0.5796, 0.5278], ["P", "4a", 0.1705, 0.186, 0.1032]], "relaxed_in": "r²SCAN+rVV10", "starting_structure": "a measured one from the Crystallography Open Database"}, "ground_state": {"method": "r²SCAN+rVV10", "program": "dft", "energy_above_hull_meV_per_atom": 0, "magnetic_order": "none"}, "notes_on_the_results": {"notes": ["ε∞ is 5.71 and ε₀ is 9.24, and 1/ε∞ − 1/ε₀, as a mean over directions, is 0.0706. The longitudinal polar modes that screen most lie between 9 and 31 meV. One mean stands for them only roughly.", "Electrons, at Γ: the conductivity mass is 0.60, and α uses ⟨√m⟩² = 0.76. Summed over the polar modes, α is 1.81, and with a mean phonon of 19 meV the length √(ħ/2mω) is 16.2 Å. The polaron is bound by 35.7 meV, and its mass is 0.91. With the band's anisotropy, the coupling is taken to add to the polaron's mass as α = 2.12 would in a round band. By direction and band, the masses run from about 0.30 to 3.5 or more, so one mass stands for them only roughly.", "Holes, at Γ: the conductivity mass is 1.1, and α uses ⟨√m⟩² = 1.5. Summed over the polar modes, α is 2.58, and with a mean phonon of 19 meV the length √(ħ/2mω) is 11.3 Å. The polaron is bound by 52.0 meV, and its mass is 2.2. With the band's anisotropy, the coupling is taken to add to the polaron's mass as α = 3.19 would in a round band. By direction and band, the masses run from about 0.45 to 4.2 or more, so one mass stands for them only roughly.", "With so narrow a calculated gap, ε∞ and a light band's mass can be far off, and the polarons' values with them.", "The remaining notes are on the crystal's structure and ground state.", "Only estimates put some other structures of this formula higher, so one may still be lower. They rest partly on stored DFT results in the DFT code's r²SCAN, shifted by a fit to the scale of the DFT code's r²SCAN+rVV10, and partly on a structure that a learned potential relaxed, and DFT didn't."]}, "run_times": {"this_property": ["r²SCAN+rVV10 finite-difference Γ-point phonons with their ground state (16 atoms, 75 k-points): 3.2 min on 16 vCPUs (Intel Xeon).", "r²SCAN DFPT permittivity and Born charges with their ground state (16 atoms, 75 k-points, further k-points of its own for the field's response): 45 s on 16 vCPUs (AMD EPYC).", "r²SCAN+rVV10 single point with band energies (16 atoms, 24 k-points, bands at 56 k-points): 21 s on 16 vCPUs (Intel Xeon).", "Together these used 69 vCPU-minutes."]}}